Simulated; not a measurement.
{"formula": "CrPt3", "space_group": "Pm-3m", "property": "Bader charges", "method": {"name": "r²SCAN, with Bader's analysis of the density", "program": "our DFT code", "known_error": "In our tests on over 100 crystals, our DFT code's and VASP's mean charges of an element differed by 0.01 e in the median, and by about 0.3 e at most, in perchlorates, where our DFT code's match a calculation with all the electrons."}, "notes": ["A Bader charge is not an oxidation state: in a salt it's usually smaller, and in an alloy it also counts how the atoms share the space.", "Our own script averages the atoms' charges, and gives any maximum of the density on a bond between two like atoms of a non-metal or metalloid to those atoms.", "Electrons between the atoms, as in an electride, count as an atom's unless the density has a maximum there.", "The values leave out spin–orbit coupling.", "The remaining notes are on the crystal's structure and ground state.", "A non-collinear magnetic order, of which none was calculated, may be lower.", "r²SCAN can give a metal moments that are too large, or that the real one lacks, and can choose the wrong order."], "caution": "The crystal's structure or ground state is in some doubt; see the notes after the results.", "structure": {"cell": {"a": 3.9}, "sites": [["Cr", "1a", 0, 0, 0], ["Pt", "3c", 0, 0.5, 0.5]], "relaxed_in": "r²SCAN", "starting_structure": "a measured one from the Crystallography Open Database"}, "values": {"mean_charges_e": {"Cr": 1.18, "Pt": -0.39}, "mean_basin_volumes_Å3": {"Cr": 9.5, "Pt": 16.6}}, "ground_state": {"method": "r²SCAN", "program": "our DFT code", "energy_above_hull_meV_per_atom": 0, "magnetic_order": "antiferromagnetic", "kind_of_order_is_decided_in_this_method": false}, "notes_on_the_results": {"notes": ["The remaining notes are on the crystal's structure and ground state.", "Learned potentials relaxed some other structures of this formula and put them higher, and DFT didn't calculate them, so one may still be lower.", "The magnetic order is undecided, since the lowest states are too close to rank with confidence.", "In its magnetic order, a distortion strains the crystal by up to 0.5% and shifts atoms by up to 0.04 Å, which is averaged out in the structure that is given."]}, "run_times": {"this_property": ["Our DFT code, r²SCAN single point with Bader charges (16 atoms, 864 k-points, spin-polarised): 25 s on 16 vCPUs (AMD EPYC)."]}}